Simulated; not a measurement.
{"formula": "CaMg2Sb2", "space_group": "P-3m1", "property": "infrared spectrum", "method": {"name": "r²SCAN+rVV10, from the harmonic vibrations at Γ and the Born charges, with the response to a field in r²SCAN", "program": "dft", "known_error": "In our tests of r²SCAN on 200 measured infrared and Raman lines of 41 crystals, half of the frequencies were within 1.6% and nine in ten within 7%, soft ones worst, but no intensity was compared with a measurement."}, "notes": ["By symmetry, the optical modes are 2A1g + 2Eg, seen in Raman spectra alone; and 2A2u + 2Eu, seen in infrared spectra alone.", "The lines are at their harmonic, transverse frequencies. Stability away from Γ wasn't calculated. Intensities are areas, averaged over directions and for a mole of the formula as it's written. A relative one has the largest as 100, and is null where symmetry forbids the line. Brackets give the direction of the field that is absorbed. Only the main shares of the kinetic energy are given. A line with no motion named may still stretch bonds.", "The values leave out spin–orbit coupling.", "The remaining notes are on the crystal's structure and ground state.", "Without spin–orbit coupling, a narrow gap in r²SCAN+rVV10 of a compound of Sb, Te, Hg or Tl can be too wide as well as too narrow.", "With spin–orbit coupling a gap in r²SCAN+rVV10 is usually too narrow, so it needn't be nearer the real one than the gap without."], "structure": {"cell": {"a": 4.648, "c": 7.523}, "sites": [["Ca", "1a", 0, 0, 0], ["Mg", "2d", "1/3", "2/3", 0.3687], ["Sb", "2d", "1/3", "2/3", 0.7549]], "relaxed_in": "r²SCAN+rVV10", "starting_structure": "a measured one from the Crystallography Open Database"}, "values": {"infrared_active_lines": 4, "strongest_line_cm-1": 228, "its_intensity_km_per_mol": 782, "total_intensity_km_per_mol": 1617, "highest_polar_longitudinal_frequency_cm-1": 265, "lines": [{"frequency_cm-1": 81, "symmetry": "Eg", "relative_intensity": null, "raman_active": true, "kinetic_energy": "Sb 89%"}, {"frequency_cm-1": 124, "symmetry": "A1g", "relative_intensity": null, "raman_active": true, "kinetic_energy": "Sb 99%"}, {"frequency_cm-1": 143, "symmetry": "Eu (⊥ c)", "relative_intensity": 37, "raman_active": false, "kinetic_energy": "Ca 88%"}, {"frequency_cm-1": 162, "symmetry": "A2u (∥ c)", "relative_intensity": 58, "raman_active": false, "kinetic_energy": "Ca 67%, Sb 23%"}, {"frequency_cm-1": 221, "symmetry": "A1g", "relative_intensity": null, "raman_active": true, "kinetic_energy": "Mg 99%", "motion": "stretches Mg–Sb"}, {"frequency_cm-1": 228, "symmetry": "Eu (⊥ c)", "relative_intensity": 100, "raman_active": false, "kinetic_energy": "Mg 83%, Sb 17%", "motion": "stretches Mg–Sb"}, {"frequency_cm-1": 245, "symmetry": "Eg", "relative_intensity": null, "raman_active": true, "kinetic_energy": "Mg 89%", "motion": "stretches Mg–Sb"}, {"frequency_cm-1": 252, "symmetry": "A2u (∥ c)", "relative_intensity": 12, "raman_active": false, "kinetic_energy": "Mg 75%, Ca 21%", "motion": "stretches Mg–Sb"}]}, "ground_state": {"method": "r²SCAN+rVV10", "program": "dft", "energy_above_hull_meV_per_atom": 0, "magnetic_order": "none"}, "notes_on_the_results": {"notes": ["The Born charges, as means over directions and each element's atoms, are 2.46 for Ca, 1.76 for Mg and −2.99 for Sb."]}, "run_times": {"this_property": ["r²SCAN+rVV10 finite-difference Γ-point phonons with their ground state (5 atoms, 144 k-points): 37 s on 16 vCPUs (AMD EPYC).", "r²SCAN DFPT permittivity and Born charges with their ground state (5 atoms, 144 k-points, 600-point k-mesh for the field's response in a reduced basis): 2.6 min on 4 vCPUs (AMD EPYC).", "Together these used 20 vCPU-minutes."]}}